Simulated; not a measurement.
{"formula": "Na5Eu4Si4O16F", "space_group": "I-4", "property": "electric field gradients and quadrupole couplings", "method": {"name": "r²SCAN", "program": "dft", "known_error": "In our tests on 74 crystals, none a known magnet or with a U, 83 quadrupole couplings lay typically 10% from the measured ones, but small ones can be far off, and in four salts with nearly degenerate d orbitals Fe's Mössbauer splittings were mostly 1.6 to 3 times too large."}, "notes": ["The gradients are for atoms at rest. Vzz is the tensor's principal value of largest size. A coupling is the size of eQVzz/h, for the isotope's tabulated quadrupole moment Q (Stone, IAEA, INDC(NDS)-0833, 2021). A site's number counts its element's sites in the structure's order.", "Spin–orbit coupling is left out, which can move the gradients at and beside Eu. In our tests it moved some heavy elements' by next to nothing, and Bi's in Bi₂Se₃ by over half.", "The gradients are those of the magnetic state, whose order, uneven filling of the orbitals or slight distortion can give a site a gradient or an asymmetry that the structure's symmetry forbids. Where it makes a site's atoms differ, the largest is given. An NQR line leaves out the hyperfine field of that order, which would split it.", "The remaining notes are on the crystal's structure and ground state.", "r²SCAN puts Eu's filled 4f levels too high, which narrows the gap of a compound of divalent Eu or closes it, and its volume can be 5% too small. It also binds trivalent Eu too weakly, by about 0.6 eV for each Eu atom beyond its usual error, in our test against measurement.", "Beside the open 4f shell of trivalent Ce, Eu or Yb, the gap in r²SCAN usually opens at the 4f levels, and was 4 to 8 times too narrow in our tests on five oxides.", "r²SCAN can choose the wrong magnetic order, or give one to a crystal that really has none."], "caution": "The crystal's structure or ground state is in some doubt; see the notes after the results.", "values": {"sites": {"Na1": {"Vzz_1e21_V_per_m2": -0.105, "asymmetry": 0.0, "Vzz_axis": "along c (towards a neighbouring F)", "isotope": "23Na", "quadrupole_coupling_size_MHz": 0.265, "highest_NQR_line_MHz": 0.132}, "Na2": {"Vzz_1e21_V_per_m2": -0.85, "asymmetry": 0.49, "Vzz_axis": "towards a neighbouring O", "isotope": "23Na", "quadrupole_coupling_size_MHz": 2.13, "highest_NQR_line_MHz": 1.1}, "Eu": {"Vzz_1e21_V_per_m2": null}, "Si": {"Vzz_1e21_V_per_m2": 1.27, "asymmetry": 0.17}, "O1": {"Vzz_1e21_V_per_m2": 3.45, "asymmetry": 0.22, "isotope": "17O", "quadrupole_coupling_size_MHz": 2.13, "highest_NQR_line_MHz": 0.634}, "O2": {"Vzz_1e21_V_per_m2": 3.54, "asymmetry": 0.25, "isotope": "17O", "quadrupole_coupling_size_MHz": 2.19, "highest_NQR_line_MHz": 0.65}, "O3": {"Vzz_1e21_V_per_m2": 3.17, "asymmetry": 0.43, "isotope": "17O", "quadrupole_coupling_size_MHz": 1.96, "highest_NQR_line_MHz": 0.569}, "O4": {"Vzz_1e21_V_per_m2": 3.1, "asymmetry": 0.7, "isotope": "17O", "quadrupole_coupling_size_MHz": 1.92, "highest_NQR_line_MHz": 0.534}, "F": {"Vzz_1e21_V_per_m2": -3.33, "asymmetry": 0.0}}}, "structure": {"cell": {"a": 11.755, "c": 5.463}, "sites": [["Na", "2a", 0, 0, 0], ["Na", "8g", 0.0883, 0.3932, 0.4879], ["Eu", "8g", 0.1166, 0.817, 0.4741], ["Si", "8g", 0.1019, 0.2483, 0.9887], ["O", "8g", 0.0325, 0.2083, 0.7458], ["O", "8g", 0.0491, 0.1889, 0.2312], ["O", "8g", 0.1066, 0.3863, 0.0168], ["O", "8g", 0.2045, 0.7677, 0.0659], ["F", "2b", 0, 0, 0.5]], "relaxed_in": "r²SCAN", "starting_structure": "a calculated one from the Materials Project"}, "ground_state": {"method": "r²SCAN", "program": "dft", "energy_above_hull_meV_per_atom": 0, "magnetic_order": "ferromagnetic", "kind_of_order_is_decided_in_this_method": false}, "notes_on_the_results": {"notes": ["In 10²¹ V/m², Vzz comes out as −11.8 (asymmetry 0.39) at Eu. That isn't given as a value, since the f shell isn't half full, and this calculation can't be relied on for which of its orbitals are filled.", "The remaining notes are on the crystal's structure and ground state.", "Its Eu has a moment of about 6 μB, which marks it as trivalent, or nearly so. The real trivalent ion has no moment in its ground state, since its orbital moment, which is left out here, cancels its spin. r²SCAN also puts its one empty majority-spin 4f level at or just above the Fermi level, which closes any real gap or makes it far too narrow.", "The magnetic order is undecided, since the lowest states are too close to rank with confidence.", "The gap depends on the order: in r²SCAN and on the same k-points, another state, with opposed spins and no net moment, has a gap that is 0.09 eV wider."]}, "run_times": {"this_property": ["r²SCAN single point with electric field gradients (30 atoms, 160 k-points, spin-polarised): 3.6 min on 16 vCPUs (AMD EPYC)."]}}